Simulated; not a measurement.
{"formula": "SrAl2(PO4)2F2", "space_group": "P2_12_12_1", "property": "electric field gradients and quadrupole couplings", "method": {"name": "r²SCAN", "program": "dft", "known_error": "In our tests on 74 crystals, 83 quadrupole couplings of various elements lay typically 10% from the measured ones, and within 25% four times in five, though small ones can be far off."}, "notes": ["The gradients are for atoms at rest. Vzz is the tensor's principal value of largest size. A coupling is the size of eQVzz/h, for the isotope's tabulated quadrupole moment Q (Stone, IAEA, INDC(NDS)-0833, 2021). A site's number counts its element's sites in the structure's order.", "The remaining notes are on the crystal's structure and ground state.", "The gap in r²SCAN is typically 20 to 30% too narrow, by our tests."], "caution": "Some of these results are doubtful; see the notes after them.", "values": {"sites": {"Sr": {"Vzz_1e21_V_per_m2": 11.3, "asymmetry": 0.15, "isotope": "87Sr", "quadrupole_coupling_size_MHz": 83.3, "highest_NQR_line_MHz": 13.9}, "Al1": {"Vzz_1e21_V_per_m2": -0.84, "asymmetry": 0.45, "Vzz_axis": "along its bonds to F and O", "isotope": "27Al", "quadrupole_coupling_size_MHz": 2.97, "highest_NQR_line_MHz": 0.858}, "Al2": {"Vzz_1e21_V_per_m2": -0.31, "asymmetry": 0.99, "isotope": "27Al", "quadrupole_coupling_size_MHz": 1.08, "highest_NQR_line_MHz": 0.287}, "P1": {"Vzz_1e21_V_per_m2": -1.51, "asymmetry": 0.23}, "P2": {"Vzz_1e21_V_per_m2": 0.6, "asymmetry": 0.51}, "O1": {"Vzz_1e21_V_per_m2": 9.82, "asymmetry": 0.39, "isotope": "17O", "quadrupole_coupling_size_MHz": 6.08, "highest_NQR_line_MHz": 1.77}, "O2": {"Vzz_1e21_V_per_m2": 9.88, "asymmetry": 0.39, "isotope": "17O", "quadrupole_coupling_size_MHz": 6.11, "highest_NQR_line_MHz": 1.78}, "O3": {"Vzz_1e21_V_per_m2": 9.95, "asymmetry": 0.4, "isotope": "17O", "quadrupole_coupling_size_MHz": 6.16, "highest_NQR_line_MHz": 1.79}, "O4": {"Vzz_1e21_V_per_m2": 9.58, "asymmetry": 0.38, "isotope": "17O", "quadrupole_coupling_size_MHz": 5.93, "highest_NQR_line_MHz": 1.73}, "O5": {"Vzz_1e21_V_per_m2": 9.68, "asymmetry": 0.41, "isotope": "17O", "quadrupole_coupling_size_MHz": 5.99, "highest_NQR_line_MHz": 1.74}, "O6": {"Vzz_1e21_V_per_m2": 9.9, "asymmetry": 0.38, "isotope": "17O", "quadrupole_coupling_size_MHz": 6.13, "highest_NQR_line_MHz": 1.79}, "O7": {"Vzz_1e21_V_per_m2": 10.1, "asymmetry": 0.25, "isotope": "17O", "quadrupole_coupling_size_MHz": 6.26, "highest_NQR_line_MHz": 1.85}, "O8": {"Vzz_1e21_V_per_m2": 9.59, "asymmetry": 0.31, "isotope": "17O", "quadrupole_coupling_size_MHz": 5.94, "highest_NQR_line_MHz": 1.75}, "F1": {"Vzz_1e21_V_per_m2": 10.7, "asymmetry": 0.13}, "F2": {"Vzz_1e21_V_per_m2": 10.4, "asymmetry": 0.16}}}, "structure": {"cell": {"a": 4.668, "b": 12.029, "c": 12.206}, "sites": [["Sr", "4a", 0.2473, 0.0042, 0.2633], ["Al", "4a", 0.0054, 0.1439, 0.5021], ["Al", "4a", 0.2475, 0.2499, 0.1067], ["P", "4a", 0.0278, 0.5345, 0.4993], ["P", "4a", 0.2459, 0.2599, 0.7165], ["O", "4a", 0.0118, 0.8058, 0.7188], ["O", "4a", 0.0324, 0.7936, 0.2933], ["O", "4a", 0.092, 0.1055, 0.0948], ["O", "4a", 0.0983, 0.6045, 0.6026], ["O", "4a", 0.1305, 0.6424, 0.1494], ["O", "4a", 0.1506, 0.1618, 0.644], ["O", "4a", 0.2003, 0.9518, 0.9593], ["O", "4a", 0.214, 0.5262, 0.9528], ["F", "4a", 0.0165, 0.2919, 0.9937], ["F", "4a", 0.2145, 0.2632, 0.4614]], "relaxed_in": "r²SCAN", "starting_structure": "a measured one from the Crystallography Open Database"}, "ground_state": {"method": "r²SCAN", "program": "dft", "energy_above_hull_meV_per_atom": 0, "magnetic_order": "none"}, "notes_on_the_results": {"notes": ["By Löwdin's projections, Al1's p orbital along the axis of Vzz holds 0.39 electrons, and the two across it 0.40 each on average; Al2's p orbital along the axis of Vzz holds 0.40 electrons, and the two across it 0.39 each on average. These counts move charge from anions to cations, so they compare only between sites with like neighbours, and to about 0.03 electron. In our tests an imbalance of under 0.2 electron followed the gradient poorly.", "Where the asymmetry is near 1, Vzz's sign and axis say little."]}, "run_times": {"this_property": ["r²SCAN single point with electric field gradients (60 atoms, 72 k-points): 34 s on 16 vCPUs (AMD EPYC).", "r²SCAN single point (60 atoms, 72 k-points): 36 s on 16 vCPUs (AMD EPYC).", "Together these used 19 vCPU-minutes."]}}